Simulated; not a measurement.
{"formula": "CsRb2HgH5", "space_group": "I4/mcm", "property": "orbital make-up of the electronic states", "method": {"name": "r²SCAN, with Löwdin's projections of the states", "program": "our DFT code", "known_error": "In our tests on 61 crystals, our DFT code and VASP agreed within 0.05 eV on a centre and 1 point on a share nine times in ten, but another choice of orbitals often changes a share by 10 to 60% of itself, and typically moves a centre by 0.1 eV, or by 0.3 for an early metal's d and 0.7 for a metal's p."}, "notes": ["Our DFT code projects the states on free atoms' orbitals, made orthogonal by Löwdin's method, and our own script averages over energy, so counts and shares are approximate.", "A shell's centre is the mean energy of the middle 80% of its filled states, over all its element's atoms, and its marks are the means around their 10% and 90% points. Its count includes its share of the bonds, so a formally empty shell has one too.", "The shares of the highest filled and the lowest empty state are means over any states that are degenerate with them. Those within 0.3 eV can differ, since a flatter band nearby can outweigh that state.", "The empty d shell of Cs isn't projected on, so the other atoms' shares take in part of that weight.", "These states are calculated without spin–orbit coupling, which would split Cs 5p, Hg 5d and Rb 4p.", "The remaining notes are on the crystal's structure and ground state.", "The gap in r²SCAN is typically 20 to 30% too narrow, by our tests."], "caution": "Some of these results are doubtful; see the notes after them.", "structure": {"cell": {"a": 8.109, "c": 12.242}, "sites": [["Cs", "4a", 0, 0, 0.25], ["Rb", "8h", 0.1803, 0.6803, 0], ["Hg", "4b", 0, 0.5, 0.25], ["H", "4c", 0, 0, 0], ["H", "16l", 0.1249, 0.6249, 0.3395]], "relaxed_in": "r²SCAN", "starting_structure": "a calculated one from the Alexandria database"}, "values": {"filled_shells": {"Cs 5p": {"electrons_per_atom": 6.0, "centre_eV": -8.23, "lower_mark_eV": -8.3, "upper_mark_eV": -8.0}, "Rb 4p": {"electrons_per_atom": 6.0, "centre_eV": -10.99, "lower_mark_eV": -11.1, "upper_mark_eV": -10.8}, "Hg 5d": {"electrons_per_atom": 9.9, "centre_eV": -6.49, "lower_mark_eV": -6.9, "upper_mark_eV": -4.7}, "H 1s": {"electrons_per_atom": 1.5, "centre_eV": -1.91, "lower_mark_eV": -6.4, "upper_mark_eV": -0.5}}, "shares_within_0.3_eV_of_the_valence_band_top_percent": {"H 1s": 86, "the rest": 14}, "shares_within_0.3_eV_of_the_conduction_band_bottom_percent": {"H 1s": 9, "the rest": 91}, "shares_of_the_highest_filled_state_percent": {"H 1s": 93, "the rest": 7}, "shares_of_the_lowest_empty_state_percent": {"H 1s": 4, "the rest": 96}}, "ground_state": {"method": "r²SCAN", "program": "our DFT code", "energy_above_hull_meV_per_atom": 0, "magnetic_order": "none"}, "notes_on_the_results": {"notes": ["Energies are from the valence-band top, and states are counted down to −12 eV, or −17 for Cs 5p, Rb 4p and Hg 5d. A shell may have gaps between its marks, so its centre is a mean and needn't be a level. Weight in a distant band can pull a mark far out, and the centre too.", "The highest energy at which Cs 5p holds most of the states is −8.13 eV, and the next band begins 1.20 eV above that. The highest energy at which Rb 4p holds most of the states is −10.73 eV, and the next band begins 2.35 eV above that.", "The rest of the states lies in shells that aren't named, such as most elements' outer s, or in no orbital, as between the atoms. At the conduction-band bottom it is so large that the named shells are a poor description. Most metals' empty p shells aren't projected on, so their neighbours' counts and shares take in part of that weight."]}, "run_times": {"this_property": ["Our DFT code, r²SCAN single point with density of states (18 atoms, 4×4×4 k-mesh, 9×9×9 k-mesh for the density of states): 23 s on 16 vCPUs (Intel Xeon)."]}}